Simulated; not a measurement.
{"formula": "SnWO4", "space_group": "Pnna", "property": "vacancy", "of": {"defect": "O vacancy", "site": ["O", "8e", 0.0965, 0.1049, 0.8988], "charge": 0}, "method": {"name": "r²SCAN supercell, relaxed in a fixed cell", "program": "dft", "known_error": "In 25 pure metals the vacancy's energy was 0.3 eV from the measured one on average and up to 1.1 eV off, and O's in twelve oxides 0.8 eV and up to 1.9; no alloy or metallic compound was checked, and of magnetic compounds only two oxides, whose O vacancies were 0.3 and 0.9 eV too high."}, "notes": ["It is in a supercell of 96 atoms that repeats every 11.3 Å.", "In the compound the chemical potential of O is at most its element's, and wherever it is lower, the vacancy costs less by as much.", "Only the neutral defect was calculated, though in a crystal with a gap a charged one may cost less.", "An element's sites are numbered in the order in which the structure lists them.", "The values leave out spin–orbit coupling.", "The remaining notes are on the crystal's structure and ground state.", "The gap in r²SCAN is typically 20 to 30% too narrow, by our tests."], "values": {"formation_energy_with_its_atom_put_in_its_element_eV": 4.39, "the_same_with_no_atom_moved_eV": 5.34, "element_as": "O₂ molecules", "change_of_net_moment_muB": null}, "structure": {"cell": {"a": 5.629, "b": 11.713, "c": 5.017}, "sites": [["Sn", "4c", 0.25, 0, 0.2132], ["W", "4d", 0.6616, 0.25, 0.25], ["O", "8e", 0.0965, 0.1049, 0.8988], ["O", "8e", 0.1311, 0.7036, 0.999]], "relaxed_in": "r²SCAN", "starting_structure": "a measured one from the Crystallography Open Database"}, "ground_state": {"method": "r²SCAN", "program": "dft", "energy_above_hull_meV_per_atom": 2, "magnetic_order": "none"}, "notes_on_the_results": {"notes": ["Of the sites that DFT relaxed, the cheapest is O1.", "Relaxing moves the nearest atoms: 1 W by 0.26 Å outwards; 1 Sn by 0.44 Å outwards. The distances that shorten by 0.4 Å or more, to under 3.6 Å, are 1 O–Sn from 2.87 to 2.20 Å, 1 Sn–W from 4.01 to 3.60 Å, 1 O–Sn from 3.75 to 3.30 Å and 1 O–O from 3.92 to 3.50 Å.", "It has a moment of 0.69 μB. This cell's electrons don't divide between the spins in whole numbers, as a lone defect's would, so its moment is unsure. The crystal's gap in r²SCAN is 1.54 eV, and the vacancy leaves 2.0 electrons in it, about 1.1 eV above the valence band (from 0.8 to 1.6 eV in this cell). Its empty levels lie down to about 0.1 eV under the conduction band. In so small a cell, the vacancy's energy can lie 0.5 eV from a lone one's.", "A learned potential (PET-OMat) gave DFT its first guesses. It also pushed the atoms around this vacancy to look for other minima, and the lowest that it reached in that way led DFT to the same energy as another starting structure. Also relaxed: O2, 0.17 eV higher (its largest move is W's 0.54 Å and its highest filled level lies about 1.2 eV above the valence band); O1 from the undistorted crystal, 0.54 eV higher (its largest move is Sn's 0.46 Å and its highest filled level lies about 1.2 eV above the valence band)."]}, "run_times": {"this_property": ["The learned potential PET-OMat, relaxations of a supercell with a vacancy (95 atoms, 2 defect positions): 3.4 min on 16 vCPUs (AMD EPYC).", "r²SCAN relaxation in a fixed cell, 10 runs (6 k-points): from 3.2 min (96 atoms, 5 steps) to 48 min (95 atoms, 35 steps) on 16 vCPUs, summing to 2.7 h.", "r²SCAN single point, 18 runs: from 91 s (95 atoms, 6 k-points, spin-polarised) to 21 min (95 atoms, 3×3×3 k-mesh, spin-polarised) on 16 vCPUs, summing to 75 min.", "r²SCAN single point, 2 runs (24 atoms): 5 s (24 k-points) and 10 s (108 k-points) on 4 vCPUs (AMD EPYC).", "Together these used 65 vCPU-hours.", "Its runs, timed or not, include those on the perfect crystal, but not any shared ones behind its element's energy."]}}